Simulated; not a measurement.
{"formula": "Ta3Ru", "space_group": "Cmcm", "property": "plasma frequency and Fermi velocity", "method": {"name": "r²SCAN", "program": "The DFT code and BoltzTraP2 26.3.1", "known_error": "In our tests on 28 metals, its plasma frequencies missed the measured ones by 13% in the median and were mostly too high, most of all in the magnets Fe and FeSn, at 1.7 and 2.6 times the measured."}, "notes": ["BoltzTraP2 interpolated the bands from 13036 irreducible k-points. The sums over the Fermi surface are at 300 K, without spin–orbit coupling. The plasma frequency is Drude's, unscreened. All electrons are taken to have one mean free path λ, which isn't calculated. Correlations that make electrons heavier are left out."], "structure": {"cell": {"a": 6.477, "b": 9.064, "c": 4.553}, "sites": [["Ta", "4c", 0, 0.1224, 0.25], ["Ta", "8g", 0.2462, 0.3754, 0.25], ["Ru", "4c", 0, 0.6254, 0.25]], "relaxed_in": "r²SCAN", "starting_structure": "a calculated one from the Alexandria database"}, "values": {"plasma_frequency_eV": 4.8, "rms_fermi_velocity_1e5_m_per_s": 5.57, "resistivity_times_mean_free_path_1e-16_ohm_m2": 13.0, "lowest_plasma_frequency_eV": 4.2, "highest_plasma_frequency_eV": 5.18, "resistivity_times_mean_free_path_along_best_axis_1e-16_ohm_m2": 11.3, "resistivity_times_mean_free_path_along_worst_axis_1e-16_ohm_m2": 16.3}, "ground_state": {"method": "r²SCAN", "program": "dft", "energy_above_hull_meV_per_atom": 38, "magnetic_order": "none"}, "notes_on_the_results": {"notes": ["The plasma frequency is 5.18 eV along c, 4.97 along a and 4.20 along b, with a root mean square of 4.80. On their own k-mesh, these sums have 0.48 states per eV and atom at the Fermi level.", "The resistivity times λ is 11.3 × 10⁻¹⁶ Ω m² along c, 12.3 along a and 16.3 along b, with a harmonic mean of 13.0.", "The remaining notes are on the crystal's structure and ground state.", "The crystal lies 38 meV per atom above another structure of this formula, one from Alexandria in space group P4/mmm."]}, "run_times": {"this_property": ["r²SCAN single point with band energies (8 atoms, 360 k-points, bands at 96 k-points): 39 s on 4 vCPUs (Intel Xeon).", "r²SCAN single point with band energies, 22 runs (8 atoms, 360 k-points): from 8 s (bands at 275 k-points) to 29 s (bands at 1,449 k-points) on 16 vCPUs (Intel Xeon), summing to 7.5 min.", "BoltzTraP2, band interpolation and Boltzmann transport, 4 runs (8 atoms, 8 bands): from 10 s (275 irreducible k-points) to 29 s (1,768 irreducible k-points) on 4 vCPUs (AMD EPYC), summing to 61 s.", "BoltzTraP2, band interpolation and Boltzmann transport, 2 runs (8 atoms, 8 bands): 78 s (4,680 irreducible k-points) and 11 min (13,036 irreducible k-points) on 32 vCPUs.", "Together these used 8.7 vCPU-hours."]}}